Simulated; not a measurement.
{"formula": "Mg2Fe3Sb", "space_group": "R-3m", "property": "altermagnetism and spin splitting", "method": {"name": "r²SCAN", "program": "dft", "known_error": "Its classing of a given order agreed with a second analysis for all 137 antiferromagnets in our tests, so it is as sure as the calculated order and structure."}, "notes": ["The values leave out spin–orbit coupling.", "The remaining notes are on the crystal's structure and ground state.", "r²SCAN puts the magnetic metals Cr, Fe and Co too low in energy beside many of their compounds, so one that has been made can seem unstable, most of all where that element is among its competing phases.", "r²SCAN can give a metal moments that are too large, or that the real one lacks, and can choose the wrong order."], "structure": {"cell": {"a": 5.152, "c": 12.735}, "sites": [["Mg", "6c", 0, 0, 0.3793], ["Fe", "9d", 0.5, 0, 0.5], ["Sb", "3a", 0, 0, 0]], "relaxed_in": "r²SCAN", "starting_structure": "a guess, made by putting other elements into a structure that a learned potential had relaxed, and scaling its cell"}, "values": {"is_altermagnet": false, "largest_spin_moment_within_a_sphere_μB": 2.69}, "ground_state": {"method": "r²SCAN", "program": "dft", "energy_above_hull_meV_per_atom": 284, "magnetic_order": "antiferromagnetic"}, "notes_on_the_results": {"notes": ["In the calculated order, spins are parallel out to 4.46 Å, and opposed in all of the Fe–Fe pairs at 4.50 Å and in none at 5.15 Å. The real crystal's pattern can be another.", "It isn't an altermagnet, since a translation takes one spin's atoms to the other's, which makes the two spins' bands the same at every k-point. None of the orders that were searched is one."]}}